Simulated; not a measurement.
{"step": "SiBr2I* → SiBrI* + Br*", "face": "tetragonal MoSi₂(110)", "about": "Part of a network of reactions for the thermal atomic layer deposition of MoSi2 on itself. The slab was cut from the crystal at rev-vdW-DF2's lattice (a = 3.215, c = 7.867 Å), and is 6.8 Å thick, with its lowest 50% of atoms held and Mo and Si outermost. In rev-vdW-DF2 its surface energy is 8% above that of the lowest face that was tried, (112), at chemical potentials midway between those of the film's equilibria with its two neighbouring solids. In rev-vdW-DF2's tests of this slab with Cl, CO and an adatom, a finer k-mesh than the energies' moved an energy of adsorption by up to 0.005 eV (0.2%), a wider cell (where the site was the same) by 0.007 eV (0.3%), and more held layers by 0.04 eV (2.1%), where the percentages are of those energies' mean size. The film is taken to be this form of the crystal, though it may grow in another, or be amorphous.", "method": "Plane-wave PAW DFT in our DFT code. rev-vdW-DF2 made the structures and vibrations, from starts that learned potentials proposed, and r²SCAN+rVV10, optB88-vdW and RPBE are single points on those structures. optB88-vdW is close kin to rev-vdW-DF2, so their agreement shows little, and RPBE has no dispersion, so it binds large fragments too weakly. A star marks what is adsorbed. Each fragment is alone in its cell on a clean face, where a film that grows is crowded and rough. Energies are electronic, with no zero-point energy unless they say so. The slab is Mo28Si56, with its lowest 42 atoms held, in a cell of 1.25 nm² by 25 Å, with a dipole correction. Its k-mesh is 2×2 shifted for structures and 3×3 for energies, which are extrapolated from a Gaussian smearing of 0.2 eV. Each energy had a search for lower electronic states. rev-vdW-DF2's also tested for a magnet, and the other methods have spin only where it found one. Wavenumbers are with the slab held still, so by the reduced mass the stretch of a bond to one of its atoms is too low, by up to about half where that atom is much the lighter. Reactants and products are each at their lowest found, and apart, from runs that aren't among those timed here. Atoms count as bonded within 1.22 times the sum of their covalent radii plus 0.1 Å, and hollows of different stacking aren't told apart.", "search": "The learned potential PET-MAD began 18 scans and 40 guesses with the bonds half made, and refined the lowest, which it also tried at 24 other places. Another learned potential climbed from 32 copies of the lowest tops. DFT tried 3 of the lowest paths, and a lower one may exist. Moves between sites and conformers are taken to be faster than the step. One calculator jumped between all these structures, which is the likely cause of any warning on its trajectory's energy.", "known_errors": ["Against 15 barriers of small molecules on Ru, Rh, Ir and NiAl, derived from measurements (three are those of functionals that match molecular beams, one of them RPBE), the mean absolute error was 0.41 eV (46% of the mean size) in rev-vdW-DF2, 0.50 (55%) in r²SCAN+rVV10, 0.35 (39%) in optB88-vdW and 0.16 (18%) in RPBE. On average rev-vdW-DF2 put the 7 from the gas 0.56 eV (77%) too low, the 5 splittings on the surface 0.29 eV (31%) too low and the 3 recombinations 0.28 eV (22%) too high. In rev-vdW-DF2, 29 differences between them of over 0.2 eV (0.87 on average) were 58% off, and 86% had the right sign. So rev-vdW-DF2 missed our pass mark (0.2 eV and 25%, with differences under 50% off and 85% right in sign). RPBE met it. Trends between faces are barely tested. No measured case had a halogen, a precursor or a large ligand, or was on Mo or a silicide.", "A random 162 steps were searched again on PET-MAD alone, about three times as hard and from another seed. In rev-vdW-DF2 its top was over 0.1 eV lower (about 14% of a typical barrier) in 24, and that much higher in 11. Only 10 of the lower ones were converged saddles that lead to the products, and those were at most 0.5 eV lower.", "As a test of the program alone, VASP made r²SCAN+rVV10 single points on the same structures for 1099 steps of smaller fragments without spin. Its barriers differed from our DFT code's by a mean 0.004 eV (0.6% of their mean size), and by at most 0.03."], "outcome": "The top is a saddle that was converged on DFT's forces, with a negative curvature along its mode. DFT relaxations from its two sides gave the structures before and after it. Those could stop at 0.05 eV/Å, so either may be a shelf and no true minimum.", "top_above_the_reactants_eV": {"rev-vdW-DF2": 0.07, "r²SCAN+rVV10": 0.09, "optB88-vdW": 0.06, "RPBE": 0.08, "range": "0.03 eV, of values near zero (0.03 eV without RPBE)"}, "reaction_energy_eV": {"rev-vdW-DF2": -0.29, "r²SCAN+rVV10": -0.26, "optB88-vdW": -0.32, "RPBE": -0.19, "range": "0.13 eV, 49% of their mean size (0.06 eV without RPBE)", "signs": "agree"}, "rates": {"about": "By transition-state theory, at kT/h over the highest in free energy of the top and the two sides, with no tunnelling, diffusion or count of equivalent paths. Where two fragments meet, a constant is per site, and is to be multiplied by both coverages. The adsorbate's atoms vibrate harmonically on a rigid slab, with imaginary modes and those under 50 cm⁻¹ raised to that, which understates the entropy of what is loosely bound.", "°C": [200, 300, 400], "forward": {"rev-vdW-DF2_zero_point_change_to_the_top_eV": 0.0, "rev-vdW-DF2_prefactor_over_the_top_at_300_°C_per_s": "2.6e+12", "log10_rate_constant_per_s": {"rev-vdW-DF2": [11.7, 11.9, 11.9], "r²SCAN+rVV10": [11.5, 11.6, 11.8], "optB88-vdW": [11.9, 12.0, 12.0], "RPBE": [11.6, 11.7, 11.8], "range": [0.4, 0.4, 0.2], "range_without_RPBE": [0.4, 0.4, 0.2]}}, "backward": {"rev-vdW-DF2_zero_point_change_to_the_top_eV": 0.0, "rev-vdW-DF2_prefactor_over_the_top_at_300_°C_per_s": "1.8e+12", "log10_rate_constant_per_s": {"rev-vdW-DF2": [8.4, 9.1, 9.5], "r²SCAN+rVV10": [8.4, 9.1, 9.6], "optB88-vdW": [8.2, 8.9, 9.4], "RPBE": [9.3, 9.8, 10.2], "range": [1.1, 0.9, 0.8], "range_without_RPBE": [0.2, 0.2, 0.2]}}}, "in_rev-vdW-DF2": {"apart": {"SiBr2I*": "Br to 1 Mo; Si to 1 Mo and 1 Si; I to 1 Mo", "Br*": "Br to 1 Mo", "SiBrI*": "Br to 1 Mo; Si to 1 Mo and 2 Si; I to 1 Mo"}, "along_the_path": {"before": {"eV_against_the_top_on_the_structures_mesh": -0.06, "parting_Br1–Si2_Å": 2.59, "bonded": "Br to 1 Mo; Si to 1 Mo and 1 Si; I to 1 Mo"}, "top": {"eV_against_the_top_on_the_structures_mesh": 0.0, "parting_Br1–Si2_Å": 3.32, "bonded": "Br to 1 Mo; Si to 1 Mo and 1 Si; I to 1 Mo"}, "after": {"eV_against_the_top_on_the_structures_mesh": -0.01, "parting_Br1–Si2_Å": 3.84, "bonded": "Br to 1 Mo; Si to 1 Mo and 1 Si; I to 1 Mo"}}, "at_the_top": {"bonds_to_the_slab_Å": {"Br1–Mo(s)": [2.59], "Si2–Mo(s)": [2.4], "Si2–Si(s)": [2.84], "I4–Mo(s)": [2.88]}, "own_bonds_Å": {"Si2–Br3": 2.25, "Si2–I4": 2.73}, "bader_charge_e": -0.63, "bader_charges_e": {"Br1": -0.51, "Si2": 0.8, "Br3": -0.62, "I4": -0.31}, "work_function_eV": {"clean": 4.45, "with_it": 4.87}, "d_band_centre_of_the_bonded_atoms_when_clean_eV": -0.11, "largest_move_of_a_slab_atom_Å": 0.15, "wavenumbers_cm-1": "24i 28 41 45 60 81 105 116 128 161 230 448", "structure_Å": "Br1 0.00 0.00 2.51; Si2 0.08 -3.30 2.17; Br3 -0.67 -3.46 4.28; I4 2.70 -2.72 2.69; Mo(s) 0.17 0.47 -0.03; Si(s) 1.06 -1.95 -0.14; Mo(s) -0.61 -3.91 -0.05; Mo(s) 3.57 -2.50 -0.05"}}, "run_times": ["a search for a fragment's poses with the learned potential PET-MAD (88 atoms): 372 s on 16 vCPUs (AMD EPYC).", "a search for a step's saddles with the learned potential PET-MAD (88 atoms): 580 s on 16 vCPUs (AMD EPYC).", "rev-vdW-DF2 search for a saddle and its ends in our DFT code, with the learned potential PET-MAD choosing the steps, 2 runs (88 atoms): 327 to 395 s each on 16 vCPUs (AMD EPYC, Intel Xeon).", "rev-vdW-DF2 relaxation of a slab in our DFT code (84 atoms): 23 s on 16 vCPUs (AMD EPYC).", "rev-vdW-DF2 single point on a slab in our DFT code, with a search for lower electronic states, 3 runs (84 to 88 atoms): 23 to 313 s each on 16 vCPUs (AMD EPYC).", "r²SCAN+rVV10 single point on a slab in our DFT code, with a search for lower electronic states, 2 runs (84 to 88 atoms): 89 to 195 s each on 16 vCPUs (AMD EPYC).", "optB88-vdW single point on a slab in our DFT code, with a search for lower electronic states, 2 runs (84 to 88 atoms): 34 to 40 s each on 16 vCPUs (AMD EPYC).", "RPBE single point on a slab in our DFT code, with a search for lower electronic states, 2 runs (84 to 88 atoms): 37 to 54 s each on 16 vCPUs (AMD EPYC, Intel Xeon).", "searches for saddles and their ends with a learned potential, and not DFT (88 atoms): 24 s on one shared H100.", "rev-vdW-DF2 force constants of an adsorbate by finite differences in our DFT code (88 atoms): 512 s on 16 vCPUs (Intel Xeon)."]}